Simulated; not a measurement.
{"formula": "Ca2Sb2S5", "space_group": "P2_1/c", "property": "point defect", "of": {"defect": "F on S's site", "site": ["S", "4e", 0.4998, 0.0111, 0.6534]}, "method": {"name": "r²SCAN+rVV10 supercell at one k-point, searched from several starting structures in PBEsol, corrected for its size, and set against HSE06's band edges", "program": "VASP 6.6.1, with our DFT code for the band edges and the permittivity, and pydefect 0.10.1 for the correction"}, "notes": ["F₂ is taken as no richer than at 1000 K and 1 bar, and all else is at 0 K.", "Only the nearest neighbours are listed, so longer bonds may be left out.", "The remaining notes are on the crystal's structure and ground state.", "The gap in r²SCAN+rVV10 is typically 20 to 30% too narrow, by our tests."], "values": {"host_band_gap_eV": 2.14, "stable_charges": [1, -1], "transition_levels": [{"charges": "+1/-1", "above_valence_band_eV": 1.11, "below_conduction_band_eV": 1.03}], "formation_energy_with_fermi_level_at_valence_band_top_eV": {"+1": 0.4, "-1": 2.62}, "formation_energy_with_fermi_level_in_mid_gap_eV": 1.47, "growth_for_these_energies": {"favours_the_defect": "most", "chemical_potentials_from_elements_at_0_K_eV": {"F": -4.21, "S": -0.53}, "in_equilibrium_with": ["elemental Sb", "solid CaS from the Materials Project", "solid Sb₂S₃ from the Materials Project", "solid CaF₂ from the Materials Project"]}}, "structure": {"cell": {"a": 15.04, "b": 5.689, "c": 11.33, "beta": 111.17}, "sites": [["Ca", "4e", 0.1059, 0.2211, 0.3068], ["Ca", "4e", 0.3342, 0.231, 0.1672], ["Sb", "4e", 0.124, 0.7421, 0.5721], ["Sb", "4e", 0.3846, 0.6596, 0.9467], ["S", "4e", 0.0976, 0.7225, 0.2754], ["S", "4e", 0.1209, 0.191, 0.0633], ["S", "4e", 0.2983, 0.7309, 0.1581], ["S", "4e", 0.3044, 0.2206, 0.4033], ["S", "4e", 0.4998, 0.0111, 0.6534]], "relaxed_in": "r²SCAN+rVV10", "starting_structure": "a measured one from the Crystallography Open Database"}, "ground_state": {"method": "r²SCAN+rVV10", "program": "our DFT code", "energy_above_hull_meV_per_atom": 1, "magnetic_order": "none"}, "notes_on_the_results": {"notes": ["Charges from +1 to −1 were calculated, in a supercell of 72 atoms whose images lie 11.4 Å apart. There, at one mean-value k-point, away from Γ, VASP relaxed 14 defect structures with PBEsol, and then, with r²SCAN+rVV10, the best at each charge that the defect held. A relaxation stops, often at its first step in the second functional, once it is predicted to gain under 4 meV more in the first or 8 meV in the second, and that gain is counted. One that runs out of steps may have up to 50 meV left. The size correction (after Kumagai and Oba) uses a static permittivity of 12.1 to 19.0 by axis. Of three sites it is on the one that is lowest at a charge of +1, by 0.07 and 0.43 eV in PBEsol. Its other charges were started only there, and on another site its levels may differ. Of the five sites that S has, only three were calculated.", "Aligned by the mean electrostatic potential, HSE06's valence-band top lies 0.21 eV below r²SCAN+rVV10's, and its conduction-band bottom 0.21 eV above r²SCAN+rVV10's, whose gap is 1.72 eV with the supercell's settings. These values leave out spin–orbit coupling, which narrows the ground state's gap by 0.05 eV. Unless it is said below, a deep level stays put while those edges move, so its depth changes by that edge's shift.", "The level (+1/−1) takes more than one electron at once (negative U), and there the charge 0 lies 0.30 eV higher with its electron self-trapped (and its self-interaction taken out).", "At a charge of +1, it has 2 Ca at 2.24 Å, where S had 2 Sb at 2.54 Å and 2 Ca at 2.94 Å (of which 2 Sb are now 3.24 to 3.34 Å away), and lies 0.4 Å off the site. At a charge of −1, it has 2 Ca at 2.22 Å, where S had 2 Sb at 2.54 Å and 2 Ca at 2.94 Å (of which 2 Sb are now 3.39 to 3.43 Å away), and lies 1.3 Å off the site.", "The following capture's numbers are only for information, and aren't settled, since one of its two states is never stable. At a charge of 0 the defect can capture a hole from the valence-band top, which frees 1.42 eV. The atoms then move, by 5.8 amu^½ Å in mass-weighted distance, and give 0.81 eV to phonons, so the emission peaks at 0.61 eV. Of that relaxation, 0.12 eV is the correction for the cell's size, mostly for the ions' polarisation beyond it. The motion and its forces are only those within the cell. By the forces that set off that motion, the phonons' mean energy is 19 meV, and so the Huang–Rhys factor is 42. That makes the band 0.29 eV wide at half its height in the cold, and 0.49 eV at 300 K. The two states' parabolas cross 0.12 eV up, which is the classical barrier to capture without light. Any error in HSE06's gap passes into these energies. This capture is at the level (+1/0), 1.42 eV above the valence-band top and 0.73 eV below the conduction-band bottom. That isn't among the levels above, since the state at a charge of 0 misses being stable by 0.30 eV where it comes nearest. In that state the electron traps itself. 51% of its orbital is on one Sb, with 22% in all on two S nearby. The Sb's 3 bonds to S, of 2.43 to 2.56 Å, lengthen by between 0.02 and 0.63 Å. The Sb moves 0.44 Å relative to those neighbours. A bond breaks between one S and one Sb, which part from 2.56 to 3.19 Å.", "With the Fermi level at the valence-band top, the formation energy is 1.81 eV at a charge of 0. By these runs that charge is never stable."], "on_the_method": {"known_error": "Twenty donors' levels were 0.15 eV from measured ones on average, but the seven deeper than 0.1 eV were 0.4 off and the worst 1.4; formation energies were 0.5 eV off for Schottky and Frenkel pairs, nearly all in halides, and a like calculation of neutral oxygen vacancies was 0.8 eV off."}}, "run_times": {"this_property": ["Our DFT code, r²SCAN single point (36 atoms, 12 k-points): 28 s on 4 vCPUs (AMD EPYC).", "Our DFT code, r²SCAN single point (36 atoms, 48 k-points): 23 s on 16 vCPUs (AMD EPYC).", "Our DFT code, r²SCAN single point with band energies, 6 runs (36 atoms, 12 k-points): from 13 s (bands at 10 k-points) to 52 s (bands at 60 k-points) on 16 vCPUs (AMD EPYC), summing to 2.6 min.", "Our DFT code, HSE06 single point with band energies (36 atoms, 12 k-points, bands at 2 k-points): 3.6 min on 32 vCPUs (Intel Xeon).", "Our DFT code, r²SCAN single point with band energies (36 atoms, 30 k-points, bands at 4 k-points): 25 s on 16 vCPUs (Intel Xeon).", "Our DFT code, r²SCAN DFPT Γ-point phonons, permittivity and Born charges with their ground state (36 atoms, 18 k-points): 92 min on 16 vCPUs (Intel Xeon).", "pydefect, finite-size charge corrections, 20 runs: 2 to 3 s each on 4 vCPUs, summing to 46 s.", "Its runs, timed or not, include those on the perfect crystal, and any on an element, but not those behind its hull of competing phases."]}}